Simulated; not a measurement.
{"formula": "LiTlZnSe2", "space_group": "C2/m", "property": "Bader charges", "method": {"name": "r²SCAN, with Bader's analysis of the density", "program": "our DFT code", "known_error": "In our tests on over 100 crystals, our DFT code's and VASP's mean charges of an element differed by 0.01 e in the median, and by about 0.3 e at most, in perchlorates, where our DFT code's match a calculation with all the electrons."}, "notes": ["Sites are numbered by element in the order of the structure's list, and are given only where an element's atoms differ by 0.05 e or more.", "A Bader charge is not an oxidation state: in a salt it's usually smaller, and in an alloy it also counts how the atoms share the space.", "Our own script averages the atoms' charges, and gives any maximum of the density on a bond between two like atoms of a non-metal or metalloid to those atoms.", "The values leave out spin–orbit coupling.", "The remaining notes are on the crystal's structure and ground state.", "The gap in r²SCAN is typically 20 to 30% too narrow, by our tests.", "With spin–orbit coupling a gap in r²SCAN is usually too narrow, so it needn't be nearer the real one than the gap without."], "values": {"mean_charges_e": {"Li": 0.88, "Tl": 0.58, "Zn": 0.79, "Se": -1.12}, "charges_of_unlike_sites_e": {"Se1": -1.02, "Se2": -1.22}, "mean_basin_volumes_Å3": {"Li": 3.6, "Tl": 32.0, "Zn": 14.7, "Se": 35.2}}, "structure": {"cell": {"a": 13.571, "b": 4.16, "c": 10.59, "beta": 126.17}, "sites": [["Li", "4i", 0.1434, 0, 0.4246], ["Tl", "4i", 0.3296, 0, 0.8732], ["Zn", "4i", 0.4534, 0, 0.3195], ["Se", "4i", 0.0751, 0, 0.828], ["Se", "4i", 0.3331, 0, 0.4259]], "relaxed_in": "r²SCAN", "starting_structure": "a calculated one from the Alexandria database"}, "ground_state": {"method": "r²SCAN", "program": "our DFT code", "energy_above_hull_meV_per_atom": 24, "magnetic_order": "none"}, "run_times": {"this_property": ["Our DFT code, r²SCAN single point with Bader charges (10 atoms, 180 k-points): 25 s on 4 vCPUs (Intel Xeon)."]}}